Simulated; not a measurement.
{"formula": "Na9Co2O7", "space_group": "Pca2_1", "property": "magnetic ground state among collinear orders", "method": {"name": "r²SCAN+U (U = 2.3 eV on Co)", "program": "dft", "known_error": "On oxides and halides with a U in our tests, it told rightly whether a magnet has a net moment or is an antiferromagnet in 158 of 184, missed measured ordered moments by 0.3 μB on average, and gave an order to 10 of 11 that really have none. Its competing phases and elements may have used any of our builds. Put on one zero, their energies agreed within 0.13 meV per atom in nine of ten, but about one magnetic run in fifty ended in another state."}, "notes": ["The moments are spins alone, and a site's is that within a sphere whose radius is about 0.4 of its atom's shortest bond.", "A label such as Co1 counts that element's sites, in the structure's order.", "In our tests on oxides, the gap in r²SCAN with a U missed measured ones by 0.5 eV on average, and was about as often too wide as too narrow."], "caution": "Some of these results are doubtful; see the notes after them.", "structure": {"cell": {"a": 9.389, "b": 9.787, "c": 10.255}, "sites": [["Na", "4a", 0.0131, 0.2416, 0], ["Na", "4a", 0.0158, 0.6626, 0.252], ["Na", "4a", 0.0746, 0.1685, 0.2633], ["Na", "4a", 0.0749, 0.5467, 0.9851], ["Na", "4a", 0.0904, 0.0146, 0.5363], ["Na", "4a", 0.151, 0.0554, 0.837], ["Na", "4a", 0.1575, 0.6071, 0.6483], ["Na", "4a", 0.2149, 0.274, 0.5704], ["Na", "4a", 0.2205, 0.786, 0.9031], ["Co", "4a", 0.1586, 0.8973, 0.1596], ["Co", "4a", 0.189, 0.4355, 0.3239], ["O", "4a", 0.0401, 0.7779, 0.0585], ["O", "4a", 0.0898, 0.4178, 0.1635], ["O", "4a", 0.0956, 0.9224, 0.3321], ["O", "4a", 0.1546, 0.8362, 0.6855], ["O", "4a", 0.1571, 0.5836, 0.4263], ["O", "4a", 0.1632, 0.0629, 0.0692], ["O", "4a", 0.1996, 0.2831, 0.841]], "relaxed_in": "r²SCAN+U (U = 2.3 eV on Co)", "starting_structure": "a measured one from the Crystallography Open Database"}, "values": {"magnetic_order": "antiferromagnetic", "kind_of_order_is_decided_in_this_method": true, "net_moment_μB_per_formula_unit": 0.0, "site_moments_μB": {"Co1": [2.79, -2.79], "Co2": [2.34, -2.34], "O1": [0.18, -0.18], "O2": [0.12, -0.12], "O3": [0.2, -0.2], "O4": [0.21, -0.21], "O5": [0.16, -0.16], "O6": [0.21, -0.21], "O7": [0.14, -0.14]}, "list_of_orders": [{"order": "the ground state's order (spins opposed in all of the Co1–Co2 pairs at 4.83 Å and all of the Co1–Co1 pairs at 5.11 Å)", "energy_meV_per_magnetic_atom": -2.9}, {"order": "spins opposed in none of the Co1–Co2 pairs at 4.83 Å and all of the Co1–Co1 pairs at 5.11 Å", "energy_meV_per_magnetic_atom": -1.8}, {"order": "spins opposed in 3/4 of the Co1–Co2 pairs at 4.83 Å and all of the Co1–Co1 pairs at 5.11 Å", "energy_meV_per_magnetic_atom": -1.6}, {"order": "parallel spins", "energy_meV_per_magnetic_atom": 0}]}, "ground_state": {"method": "r²SCAN+U", "program": "dft", "energy_above_hull_meV_per_atom": 9}, "notes_on_the_results": {"notes": ["By their coarse meshes of k-points, the list's energies can be several meV off.", "Spins are opposed in all of the Co1–Co2 pairs at 4.83 Å and in all of the Co2–Co2 pairs at 4.86 Å. The spins form (010) layers 1.3 to 3.3 Å apart, two up and two down.", "This is the lowest state found from 54 collinear starts. The list's distances and energies, per Co, are from rougher runs with fewer k-points, on the structure relaxed from parallel spins. With the full k-points, and relaxed only where that promised a gain, this state lies 2.8 meV per Co below parallel spins. Relaxing this order promised next to no gain, so its structure is the one to which the parallel start relaxed. The list leaves out further states, from −1.3 up.", "The electrons with a U may settle in several states, and this is the lowest that a search found in this cell."]}}